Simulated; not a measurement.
{"formula": "Li6Ir2O7", "space_group": "P-1", "property": "effective masses", "method": {"name": "r²SCAN without spin–orbit coupling or phonons, as the bare bands' conductivity masses, averaged over each edge's carriers at 300 K", "program": "The DFT code and BoltzTraP2 26.3.1"}, "notes": ["A carrier's mass is the harmonic mean over directions.", "The distance to the next band is the least at one k-point, among the states within 0.1 eV of the edge.", "Spin–orbit coupling on its heavy atoms can change the masses markedly.", "Coordinates of k are in the reciprocal axes of the conventional cell."], "caution": "Some of these results are doubtful; see the notes after them.", "structure": {"cell": {"a": 5.022, "b": 4.993, "c": 5.863, "alpha": 72.69, "beta": 89.71, "gamma": 83.59}, "sites": [["Li", "2i", 0.1221, 0.2716, 0.1698], ["Li", "2i", 0.1217, 0.3011, 0.6912], ["Li", "2i", 0.4326, 0.7235, 0.5631], ["Ir", "2i", 0.3814, 0.7714, 0.0609], ["O", "1a", 0, 0, 0], ["O", "2i", 0.2404, 0.5262, 0.3559], ["O", "2i", 0.2743, 0.5097, 0.8868], ["O", "2i", 0.4921, 0.0036, 0.2644]], "relaxed_in": "r²SCAN", "starting_structure": "a calculated one from the Open Quantum Materials Database"}, "values": {"electron_mass_mₑ": 4.2, "electron_masses_by_direction_mₑ": {"at 9° from c": 2.0, "at 4° from [110]": 5.5, "at 15° from [1−10]": 23}, "electron_density_of_states_mass_mₑ": 7.9, "effective_density_of_conduction_states_at_300_K_per_cm3": 5.6e+20, "conduction_bottom_at": "near k = (0.21, −0.14, 0.01)", "distance_to_the_next_conduction_band_eV": 1.23, "hole_mass_mₑ": 4.1, "hole_masses_by_direction_mₑ": {"at 14° from [10−1]": 2.6, "at 14° from [111]": 4.2, "at 21° from the normal to the ac plane": 8.9}, "hole_density_of_states_mass_mₑ": 5.5, "effective_density_of_valence_states_at_300_K_per_cm3": 3.3e+20, "valence_top_at": "zone-boundary point k = (0.5, 0, 0)", "distance_to_the_next_valence_band_eV": 0.14}, "ground_state": {"method": "r²SCAN", "program": "dft", "energy_above_hull_meV_per_atom": 51, "magnetic_order": "none"}, "notes_on_the_results": {"notes": ["The gap of these bands, 0.29 eV, is well under HSE06's with spin–orbit coupling, 1.23, so their edges may be other states than the real ones, or have other shapes.", "The remaining notes are on the crystal's structure and ground state.", "In r²SCAN, a gap as narrow as this crystal's is often half the real one, or less."], "on_the_method": {"known_error": "We have no test on bands as narrow as its electrons' and holes', whose masses depend strongly on the functional, and whose real carriers often hop as small polarons."}}, "run_times": {"this_property": ["r²SCAN single point with band energies, 6 runs (15 atoms, 180 k-points): from 7 s (bands at 2 k-points) to 16 s (bands at 196 k-points) on 16 vCPUs (Intel Xeon), summing to 73 s.", "BoltzTraP2, band interpolation and Boltzmann transport (15 atoms, 3 bands, 520 irreducible k-points): 11 s on 4 vCPUs (Intel Xeon).", "Together these used 20 vCPU-minutes."]}}